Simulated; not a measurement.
{"fragment": "CH3N(CH)CHCN(CH3)CH3", "formula": "C6H11N2", "face": "Co(0001)", "about": "Part of a network of reactions for the thermal atomic layer deposition of Co on itself. The slab was cut from the crystal at rev-vdW-DF2's lattice (a = 2.478, c = 4.003 Å), and is 6.0 Å thick, with its lowest 50% of atoms held. It's a magnet in rev-vdW-DF2, with up to 1.7 μB on an atom, and the learned potentials that proposed its structures take no spin. In rev-vdW-DF2's tests of this slab with Cl, CO and an adatom, a finer k-mesh than the energies' moved an energy of adsorption by up to 0.02 eV (1.2%), a wider cell (where the site was the same) by 0.01 eV (0.7%), and more held layers by 0.02 eV (0.9%), where the percentages are of those energies' mean size. r²SCAN+rVV10 makes the clean slab a stronger magnet than rev-vdW-DF2 does (1.80 μB an atom against 1.67), and can stand apart on it: counted from CH₄ and H₂, it puts a C atom 0.67 eV higher, against at most 0.13 on the pure metals without spin.", "method": "Plane-wave PAW DFT. rev-vdW-DF2 made the structures and vibrations, from starts that learned potentials proposed, and r²SCAN+rVV10, optB88-vdW and RPBE are single points on those structures. optB88-vdW is close kin to rev-vdW-DF2, so their agreement shows little, and RPBE has no dispersion, so it binds large fragments too weakly. A star marks what is adsorbed. Each fragment is alone in its cell on a clean face, where a film that grows is crowded and rough. Energies are electronic, with no zero-point energy unless they say so. The slab is Co64, with its lowest 32 atoms held, in a cell of 0.85 nm² by 25 Å, with a dipole correction. Its k-mesh is 2×2 shifted for structures and 3×3 shifted for energies, which are extrapolated from a Gaussian smearing of 0.2 eV. Each energy had a search for lower electronic states. rev-vdW-DF2's also tested for a magnet, and the other methods have spin only where it found one. Free molecules and solids were relaxed in rev-vdW-DF2 too, in cells and meshes of their own, and each method has one cutoff for them and the slab. Atoms count as bonded within 1.22 times the sum of their covalent radii plus 0.1 Å, and hollows of different stacking aren't told apart. Wavenumbers are with the slab held still, so by the reduced mass the stretch of a bond to one of its atoms is too low, by up to about half where that atom is much the lighter.", "search": "The learned potential PET-MAD relaxed 112 starts, which were made by docking it at random sites. It then tried 96 changes to the lowest. Another learned potential relaxed 144 more starts. DFT relaxed 3 of the proposed structures.", "known_errors": ["Against 9 binding energies of H, O and small molecules on Ru, Rh and Ir, derived from measurements, the mean absolute error was 0.33 eV (29% of the mean size) in rev-vdW-DF2, 0.49 (43%) in r²SCAN+rVV10, 0.33 (29%) in optB88-vdW and 0.29 (25%) in RPBE. In rev-vdW-DF2, all of them were too strong. RPBE's error is mostly that of NH₃ and two alkanes, which it binds too weakly or not at all. In rev-vdW-DF2, 7 differences between them of over 0.2 eV (0.61 on average) were 25% off, and 100% had the right sign. So rev-vdW-DF2 missed our pass mark (0.2 eV and 25%, with differences under 50% off and 85% right in sign). Trends between faces are barely tested. No measured case had a halogen, a precursor or a large ligand, or was on Mo or a compound.", "A random 75 early fragments were searched again, about three times as hard and from another seed. In rev-vdW-DF2 that found a state over 0.1 eV lower (3% of a mean formation energy) in 6 of them, by at most 0.8 eV. The larger ones among them had had about 50 to 65 starts on PET-MAD, where later ones have 112."], "first_starts_that_became_something_else_on_PET-MAD": {"CH3N(C)CHCN(CH3)CH3* + H*": 3, "cyclo[C(N(CH3)2)CHN(CH3)CH]*": 2, "CH3N(CH)CCN(CH3)CH3* + H*": 1}, "formation_energy_eV": {"reaction": "6 CH4(g) + 2 NH3(g) → CH3N(CH)CHCN(CH3)CH3* + 9.5 H2(g)", "rev-vdW-DF2": 5.94, "r²SCAN+rVV10": 6.88, "optB88-vdW": 6.01, "RPBE": 9.46, "range": "3.52 eV, 50% of their mean size (0.94 eV without RPBE)", "signs": "agree"}, "in_rev-vdW-DF2": {"bonded": "C to 3 Co (×2); N to 1 Co (×2); C to 1 Co", "bonds_to_the_slab_Å": {"C1–Co(s)": [1.89, 2.06, 2.06], "N3–Co(s)": [2.02], "C8–Co(s)": [2.03], "C10–Co(s)": [1.94, 2.11, 2.3], "N11–Co(s)": [2.08]}, "own_bonds_Å": {"C1–N3": 1.42, "N3–C4": 1.47, "N3–C8": 1.46, "C8–C10": 1.42, "C10–N11": 1.46, "N11–C12": 1.48, "N11–C16": 1.48}, "bader_charge_e": -0.84, "bader_charges_e": {"C1": -0.08, "N3": -1.02, "C4": 0.3, "C8": 0.16, "C10": -0.04, "N11": -0.98, "C12": 0.3, "C16": 0.29}, "work_function_eV": {"clean": 5.21, "with_it": 3.48}, "d_band_centre_of_the_bonded_atoms_when_clean_eV": -1.39, "moment_of_the_cell_μB": {"clean": 106.89, "with_it": 104.15}, "largest_move_of_a_slab_atom_Å": 0.09, "wavenumbers_cm-1": "100 117 131 160 181 213 218 251 270 280 302 319 338 360 415 452 509 528 549 586 648 770 808 867 963 997 1004 1058 1071 1096 1132 1138 1183 1193 1225 1252 1335 1369 1383 1394 1409 1421 1423 1429 1434 1442 2693 2870 2885 2913 2935 2963 2987 2996 3001 3010 3033", "poses_and_their_eV_above_it_on_the_structures_mesh": [["C to 3 Co (×2); N to 1 Co (×2); C to 1 Co", 0.0], ["C to 3 Co (×2); N to 1 Co (×2); C to 1 Co", 0.09], ["C to 3 Co; C to 2 Co; N to 1 Co", 0.33]], "structure_Å": "C1 0.00 0.00 1.40; H2 0.86 -0.45 1.98; N3 -1.24 -0.35 1.98; C4 -1.29 -1.30 3.11; H5 -0.54 -2.08 2.95; H6 -1.11 -0.77 4.06; H7 -2.29 -1.76 3.13; C8 -2.26 0.69 1.99; H9 -2.06 1.46 2.75; C10 -3.57 0.32 1.58; N11 -4.73 1.01 2.12; C12 -5.67 0.12 2.83; H13 -6.63 0.64 2.96; H14 -5.82 -0.80 2.25; H15 -5.26 -0.15 3.82; C16 -4.49 2.21 2.95; H17 -5.44 2.73 3.10; H18 -3.79 2.89 2.44; H19 -4.07 1.92 3.93; Co(s) -1.24 -0.94 0.05; Co(s) 0.01 1.33 0.06; Co(s) 1.23 -0.90 0.01; Co(s) -2.48 1.31 0.07; Co(s) -5.02 1.30 0.08; Co(s) -3.77 -0.89 0.08"}, "run_times": ["a search for a fragment's poses with the learned potential PET-MAD (83 atoms): 832 s on 16 vCPUs (Intel Xeon).", "relaxations with a learned potential, and not DFT (83 atoms): 32 s on one shared H100.", "rev-vdW-DF2 relaxation of a slab, 4 runs (64 to 83 atoms): 82 to 327 s each on 16 vCPUs (AMD EPYC, Intel Xeon).", "rev-vdW-DF2 single point on a slab, with a search for lower electronic states, 3 runs (64 to 83 atoms): 125 to 431 s each on 16 vCPUs (AMD EPYC, Intel Xeon).", "r²SCAN+rVV10 single point on a slab, with a search for lower electronic states, 2 runs (64 to 83 atoms): 301 to 896 s each on 16 vCPUs (AMD EPYC, Intel Xeon).", "optB88-vdW single point on a slab, with a search for lower electronic states, 2 runs (64 to 83 atoms): 136 to 293 s each on 16 vCPUs (AMD EPYC).", "RPBE single point on a slab, with a search for lower electronic states, 2 runs (64 to 83 atoms): 103 to 210 s each on 16 vCPUs (AMD EPYC, Intel Xeon).", "rev-vdW-DF2 force constants of an adsorbate by finite differences in the DFT code, 4 runs (83 atoms): 552 to 1,974 s each on 16 vCPUs (AMD EPYC, Intel Xeon)."]}